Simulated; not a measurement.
{"formula": "C15H13F", "space_group": "Cc", "property": "Bader charges", "method": {"name": "r²SCAN+rVV10, with Bader's analysis of the density", "program": "our DFT code", "known_error": "In our tests on over 100 crystals, our DFT code's and VASP's mean charges of an element differed by 0.01 e in the median, and by about 0.3 e at most, in perchlorates, where our DFT code's match a calculation with all the electrons."}, "notes": ["Sites are numbered by element in the order of the structure's list, and are given only where an element's atoms differ by 0.05 e or more.", "A Bader charge is not an oxidation state: in a salt it's usually smaller, and in an alloy it also counts how the atoms share the space.", "Our own script averages the atoms' charges, and gives any maximum of the density on a bond between two like atoms of a non-metal or metalloid to those atoms.", "The remaining notes are on the crystal's structure and ground state.", "In a crystal of molecules, the gap in r²SCAN+rVV10 was typically 35 to 45% narrower than by G₀W₀ in our tests."], "values": {"mean_charges_e": {"C": 0.0, "H": 0.05, "F": -0.69}, "charges_of_unlike_sites_e": {"C1": -0.04, "C2": 0.41, "C3": -0.04, "C4": 0.06, "C5": -0.04, "C6": -0.04, "C7": -0.02, "C8": -0.02, "C9": -0.04, "C10": -0.05, "C11": 0.0, "C12": -0.04, "C13": -0.05, "C14": -0.05, "C15": -0.04}, "mean_basin_volumes_Å3": {"C": 10.9, "H": 6.7, "F": 14.6}}, "structure": {"cell": {"a": 7.68, "b": 17.236, "c": 8.01, "beta": 92.86}, "sites": [["C", "4a", 0, 0.0322, 0], ["C", "4a", 0.0069, 0.2703, 0.5576], ["C", "4a", 0.0523, 0.0901, 0.1128], ["C", "4a", 0.1819, 0.2661, 0.5575], ["C", "4a", 0.2371, 0.1378, 0.7001], ["C", "4a", 0.2416, 0.3942, 0.4235], ["C", "4a", 0.2718, 0.1904, 0.5732], ["C", "4a", 0.291, 0.3361, 0.5386], ["C", "4a", 0.3241, 0.0671, 0.7116], ["C", "4a", 0.3456, 0.4591, 0.4036], ["C", "4a", 0.3718, 0.291, 0.0524], ["C", "4a", 0.3987, 0.1708, 0.4608], ["C", "4a", 0.4499, 0.3443, 0.6307], ["C", "4a", 0.4456, 0.0472, 0.596], ["C", "4a", 0.4832, 0.0997, 0.4706], ["H", "4a", 0.0118, 0.5084, 0.1038], ["H", "4a", 0.0791, 0.4145, 0.8805], ["H", "4a", 0.0804, 0.0188, 0.4859], ["H", "4a", 0.1743, 0.0848, 0.1859], ["H", "4a", 0.1223, 0.3877, 0.3472], ["H", "4a", 0.1433, 0.1525, 0.792], ["H", "4a", 0.2793, 0.2795, 0.9469], ["H", "4a", 0.2969, 0.2904, 0.1651], ["H", "4a", 0.2977, 0.028, 0.813], ["H", "4a", 0.3077, 0.5024, 0.3105], ["H", "4a", 0.4306, 0.212, 0.3648], ["H", "4a", 0.4273, 0.3485, 0.0385], ["H", "4a", 0.4933, 0.2989, 0.717], ["F", "4a", 0.4316, 0.1583, 0.058]], "relaxed_in": "r²SCAN+rVV10", "starting_structure": "a measured one from the Crystallography Open Database"}, "ground_state": {"method": "r²SCAN+rVV10", "program": "our DFT code", "energy_above_hull_meV_per_atom": 170, "magnetic_order": "none"}, "notes_on_the_results": {"notes": ["The remaining notes are on the crystal's structure and ground state.", "Its volume ends 6% smaller than in the measured structure from which it began. The calculation leaves out thermal and zero-point expansion."]}, "run_times": {"this_property": ["Our DFT code, r²SCAN+rVV10 single point with Bader charges (58 atoms, 90 k-points): 41 s on 16 vCPUs (AMD EPYC)."]}}